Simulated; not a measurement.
{"material": "amorphous SiO₂/largely crystalline HfO₂ with an oxide layer of 50% Mg and 50% Sr", "family": "dipole layers between amorphous silica and largely crystalline hafnia", "design": {"dopant": "Mg", "codopant": "Sr", "share": 50}, "added_cations_1e14_per_cm2": {"Mg": 3.63, "Sr": 3.63}, "method": "Learned potentials made this structure. NEP89 quenched the two films, and PET-MAD relaxed them, and then, with every mass set to 25 u, melted the middle of the stack at 5000 K, held it at 3200 K for 4.5 ps, cooled it to 1400 K in 9 ps and then to 100 K, and relaxed it. r²SCAN at 500 eV (PAW, Γ point, dipole correction) then relaxed it for up to 12 steps, towards 0.12 eV/Å. Atoms tagged 0 stayed where the potentials put them, and those tagged 2 moved as one body. The undoped stacks' and crystalline oxides' values were calculated beforehand in the DFT code, with the same PAW files. A threshold shift is the vacuum step of a blank, which is the same stack with a layer of HfO₂, less this stack's.", "check_against_measurements": "This method missed its check: for six elements, differences between mean shifts were 0.32 V off, where 0.25 was allowed and predicting no change gives 0.44. That supports a large change's direction, and not its size. The other quantities are unchecked. Measured with Sr alone, in other stacks: the most negative of five caps of unknown dose (Kirsch et al., Applied Physics Letters, 2008), whose shifts were 0.25 to 0.6 V in size (Sivasubramani et al., VLSI Symposium 2007).", "limits": "There is no silicon channel, gate metal or fixed charge, and the layer was put at the interface by hand. The potentials have no explicit long-range electrostatics. PET-MAD's energies favour large dipoles more than r²SCAN's do, so it probably exaggerates differences between layers. The slab's free faces can set its gap. The melt's height is fixed by an assumed volume for each oxide, which the added thickness mostly repeats.", "note": "This is one small glass. Its step scatters from glass to glass by 0.6 to 1.2 V, depending on the layer, so only the mean of many is a prediction. A state's shares are as the DFT code divides it among the atoms, and another division would give other shares.", "zero_of_the_shifts": "The blank only adds HfO₂ to HfO₂, which should shift nothing, yet its vacuum step lies 0.26 ± 0.05 V from that of the stack with no layer, for an unknown cause. So the zero of these shifts is unsure by about that much, and those from the blank were mostly more negative than the measured ones.", "threshold_shift_of_all_cells_V": {"mean": -0.717, "standard_error": 0.08, "cells": 128, "mean_from_the_stack_with_no_layer": -0.452}, "r2SCAN": {"vacuum_step_hafnia_less_silica_eV": -0.566, "slab_gap_eV": 4.064, "highest_filled_state_shares": {"O": 0.94, "Si": 0.0, "Hf": 0.05, "Sr": 0.0, "Mg": 0.01}, "lowest_empty_state_shares": {"O": 0.43, "Si": 0.0, "Hf": 0.56, "Sr": 0.0, "Mg": 0.0}, "threshold_shift_V": -1.053, "largest_force_left_eV_per_angstrom": 0.609, "dopants": {"Mg": {"effective_coordination_number": 5.06, "oxygen_bond_angstrom": 2.071, "share_of_its_oxygens_on_Si": 0.47, "share_of_its_oxygens_on_Hf": 0.65}, "Sr": {"effective_coordination_number": 5.51, "oxygen_bond_angstrom": 2.594, "share_of_its_oxygens_on_Si": 0.5, "share_of_its_oxygens_on_Hf": 0.55}}, "Si_O_Si_bridges": 43, "oxygens_on_one_Si": 10, "O_O_bonds": 0}, "structure_from_the_learned_potentials": {"cell_angstrom": [10.5, 10.5, 29.0], "elements": "O O O O O O Si Si O Si Si O Si Si O O O Si O O O O O Si O Si O O O O O O Si O O Si Si Si O Si O O O O Si O O O Si O O Si Si Si O Si O O O Si O Si O O O Si O O O Si O O O Hf O Hf O O Hf O O O O O Hf Hf O O O O O O Hf O Hf O O O O Hf O O O O O O Hf Hf Hf Hf O O Hf O O O Hf Hf O O O Hf O O O Hf Hf Hf O Hf O O O Hf Hf O O Hf O O O O O Hf O O Sr Sr O Mg O O Mg O Mg Sr Sr Mg O O", "tags": "0100101101011100000011111000011001011101100101010000111000100011111111112112211222121222121121121111222111121211222221222121222221211211121121111111111111111111", "positions_angstrom": [[6.141, 8.973, 7.589], [10.19, 3.618, 12.447], [9.391, 1.949, 9.349], [10.166, 5.298, 6.543], [0.906, 7.745, 10.164], [6.963, 2.756, 8.701], [8.353, 3.211, 9.437], [10.068, 10.051, 12.701], [1.742, 6.793, 5.771], [4.272, 8.739, 10.76], [8.683, 5.002, 7.149], [9.067, 0.23, 11.478], [7.773, 6.327, 11.876], [3.618, 7.891, 14.397], [5.403, 3.307, 6.744], [3.148, 7.397, 7.948], [1.824, 9.548, 8.272], [3.17, 6.574, 6.543], [3.683, 3.306, 8.721], [4.172, 9.455, 9.338], [5.804, 9.033, 11.24], [7.822, 2.4, 13.322], [9.13, 6.624, 11.04], [3.514, 3.341, 10.443], [4.184, 7.139, 10.505], [0.199, 6.823, 6.293], [8.494, 9.266, 6.865], [4.538, 7.1, 5.815], [6.724, 8.22, 5.294], [4.141, 2.051, 11.114], [1.892, 4.23, 13.858], [7.877, 6.436, 6.928], [0.592, 8.653, 8.859], [2.029, 3.73, 11.119], [10.077, 9.801, 9.342], [9.091, 0.41, 9.84], [0.097, 7.187, 11.461], [6.169, 8.635, 12.799], [7.638, 0.006, 9.103], [8.56, 3.553, 12.512], [4.825, 7.791, 13.305], [3.407, 5.007, 6.795], [8.854, 4.558, 8.722], [0.923, 5.978, 12.136], [5.357, 8.448, 6.232], [7.987, 5.053, 12.858], [4.016, 9.436, 6.574], [3.301, 9.59, 11.737], [8.147, 7.855, 6.083], [7.968, 3.675, 6.464], [6.979, 1.038, 6.756], [7.304, 10.127, 7.577], [2.576, 10.268, 13.055], [5.132, 5.839, 10.189], [6.453, 10.046, 13.437], [4.506, 4.257, 7.71], [0.11, 7.644, 7.695], [5.345, 5.358, 8.624], [7.412, 7.608, 12.802], [3.329, 9.028, 8.022], [9.567, 7.525, 5.315], [6.842, 2.643, 7.092], [7.95, 3.321, 10.978], [9.441, 10.322, 14.162], [2.954, 6.631, 15.111], [6.002, 7.892, 16.188], [4.441, 4.612, 10.956], [2.449, 8.914, 13.999], [6.605, 6.106, 10.788], [1.182, 4.358, 12.403], [10.298, 8.456, 12.44], [1.056, 0.227, 12.63], [10.365, 3.564, 23.704], [4.894, 6.67, 19.587], [6.94, 2.072, 19.167], [10.364, 10.254, 22.179], [5.114, 9.136, 21.892], [5.733, 3.975, 16.363], [5.01, 0.96, 19.496], [5.113, 6.414, 21.693], [5.114, 3.884, 21.882], [6.862, 3.565, 23.702], [3.253, 10.357, 20.111], [8.614, 9.139, 21.886], [6.889, 2.307, 17.156], [6.864, 5.003, 22.173], [10.366, 6.37, 23.644], [10.362, 1.121, 23.656], [10.276, 5.342, 19.983], [1.613, 9.134, 21.887], [9.927, 2.548, 19.236], [3.42, 5.249, 20.101], [1.613, 7.662, 23.276], [6.793, 7.377, 19.875], [1.849, 4.921, 15.937], [8.615, 3.889, 21.89], [0.067, 0.071, 20.049], [3.1, 7.715, 19.165], [5.063, 9.943, 18.195], [8.935, 7.247, 19.703], [5.122, 1.163, 21.695], [8.614, 6.416, 21.69], [3.361, 8.81, 23.706], [8.691, 9.059, 18.778], [1.588, 8.929, 17.168], [4.862, 1.976, 17.697], [6.796, 5.4, 17.188], [1.614, 2.415, 23.281], [9.984, 4.294, 18.044], [5.113, 7.663, 23.279], [0.688, 5.95, 17.403], [5.522, 7.255, 17.622], [10.366, 5.001, 22.173], [3.364, 6.367, 23.648], [1.618, 6.411, 21.69], [10.362, 8.811, 23.703], [3.364, 10.248, 22.178], [1.681, 9.431, 19.079], [6.863, 6.371, 23.647], [6.864, 8.812, 23.705], [8.615, 1.169, 21.695], [1.422, 2.018, 19.695], [1.616, 3.882, 21.886], [2.999, 3.346, 16.294], [3.365, 3.562, 23.703], [3.365, 5.0, 22.173], [8.613, 7.666, 23.275], [5.115, 2.417, 23.277], [3.366, 1.12, 23.647], [8.635, 0.796, 19.35], [1.61, 1.162, 21.698], [5.622, 4.918, 18.833], [6.948, 9.147, 16.401], [6.864, 10.254, 22.18], [3.842, 3.767, 18.202], [0.44, 7.811, 19.565], [6.846, 10.351, 20.126], [8.614, 2.416, 23.282], [8.562, 6.14, 18.096], [1.616, 3.875, 18.749], [6.868, 1.122, 23.655], [1.644, 0.884, 18.145], [3.498, 2.48, 19.749], [1.658, 6.071, 19.296], [3.238, 0.887, 13.988], [6.685, 6.618, 15.52], [9.509, 8.978, 16.506], [6.215, 1.102, 11.302], [8.497, 0.927, 17.335], [3.081, 7.615, 17.082], [6.246, 1.344, 15.5], [8.17, 3.87, 17.165], [6.704, 9.001, 18.668], [0.283, 3.673, 16.274], [7.684, 0.732, 14.359], [1.324, 1.527, 15.829], [4.577, 2.952, 14.406], [5.194, 10.482, 16.356], [4.517, 8.568, 15.683], [3.149, 5.655, 17.554]]}, "structure_after_r2SCAN": {"cell_angstrom": [10.5, 10.5, 29.0], "elements": "O O O O O O Si Si O Si Si O Si Si O O O Si O O O O O Si O Si O O O O O O Si O O Si Si Si O Si O O O O Si O O O Si O O Si Si Si O Si O O O Si O Si O O O Si O O O Si O O O Hf O Hf O O Hf O O O O O Hf Hf O O O O O O Hf O Hf O O O O Hf O O O O O O Hf Hf Hf Hf O O Hf O O O Hf Hf O O O Hf O O O Hf Hf Hf O Hf O O O Hf Hf O O Hf O O O O O Hf O O Sr Sr O Mg O O Mg O Mg Sr Sr Mg O O", "tags": "0100101101011100000011111000011001011101100101010000111000100011111111112112211222121222121121121111222111121211222221222121222221211211121121111111111111111111", "positions_angstrom": [[6.141, 8.973, 7.589], [10.252, 3.539, 12.24], [9.391, 1.949, 9.349], [10.166, 5.298, 6.543], [0.97, 7.74, 10.129], [6.963, 2.756, 8.701], [8.339, 3.2, 9.457], [10.073, 10.007, 12.619], [1.742, 6.793, 5.771], [4.46, 8.814, 10.748], [8.683, 5.002, 7.149], [9.034, 0.2, 11.459], [7.88, 6.191, 11.767], [3.67, 7.835, 13.949], [5.403, 3.307, 6.744], [3.148, 7.397, 7.948], [1.824, 9.548, 8.272], [3.17, 6.574, 6.543], [3.683, 3.306, 8.721], [4.172, 9.455, 9.338], [6.034, 9.084, 11.094], [8.107, 2.26, 13.434], [9.205, 6.507, 10.882], [3.554, 3.362, 10.42], [4.318, 7.223, 10.444], [0.199, 6.823, 6.293], [8.494, 9.266, 6.865], [4.538, 7.1, 5.815], [6.724, 8.22, 5.294], [4.26, 2.228, 11.296], [1.953, 4.151, 13.561], [7.877, 6.436, 6.928], [0.592, 8.653, 8.859], [1.996, 3.683, 10.883], [10.077, 9.801, 9.342], [9.075, 0.407, 9.829], [0.115, 7.149, 11.37], [6.364, 8.548, 12.624], [7.638, 0.006, 9.103], [8.649, 3.434, 12.518], [4.924, 7.746, 12.912], [3.407, 5.007, 6.795], [8.854, 4.558, 8.722], [0.954, 5.942, 12.027], [5.357, 8.448, 6.232], [8.129, 4.971, 12.804], [4.016, 9.436, 6.574], [3.625, 9.859, 11.703], [8.147, 7.855, 6.083], [7.968, 3.675, 6.464], [6.979, 1.038, 6.756], [7.304, 10.127, 7.577], [2.556, 10.225, 12.918], [5.156, 5.861, 10.175], [6.632, 9.863, 13.427], [4.506, 4.257, 7.71], [0.11, 7.644, 7.695], [5.345, 5.358, 8.624], [7.586, 7.524, 12.612], [3.329, 9.028, 8.022], [9.567, 7.525, 5.315], [6.842, 2.643, 7.092], [7.924, 3.212, 11.013], [9.584, 10.244, 14.129], [3.099, 6.536, 14.641], [5.942, 8.238, 15.714], [4.337, 4.724, 10.944], [2.376, 8.695, 13.506], [6.658, 5.956, 10.751], [1.19, 4.313, 12.158], [10.264, 8.402, 12.343], [1.068, 0.187, 12.394], [10.192, 3.755, 23.134], [4.739, 6.889, 19.064], [6.776, 2.245, 18.552], [10.19, 10.445, 21.609], [4.94, 9.327, 21.322], [5.671, 4.247, 15.633], [4.846, 1.18, 18.924], [4.94, 6.605, 21.122], [4.941, 4.075, 21.312], [6.688, 3.756, 23.132], [3.116, 10.54, 19.551], [8.44, 9.33, 21.316], [6.616, 2.563, 16.54], [6.69, 5.194, 21.602], [10.193, 6.561, 23.074], [10.188, 1.312, 23.086], [10.06, 5.592, 19.414], [1.439, 9.325, 21.317], [9.729, 2.741, 18.623], [3.25, 5.445, 19.558], [1.439, 7.853, 22.706], [6.625, 7.622, 19.312], [1.74, 5.078, 15.527], [8.441, 4.08, 21.32], [-0.082, 0.308, 19.477], [2.965, 7.932, 18.729], [4.87, 10.257, 17.516], [8.718, 7.518, 19.176], [4.948, 1.354, 21.125], [8.44, 6.608, 21.12], [3.187, 9.001, 23.136], [8.552, 9.334, 18.263], [1.61, 9.06, 16.65], [4.67, 2.348, 17.23], [6.61, 5.646, 16.618], [1.44, 2.606, 22.711], [9.763, 4.534, 17.513], [4.94, 7.854, 22.709], [0.482, 6.208, 16.829], [5.308, 7.545, 17.091], [10.192, 5.192, 21.603], [3.191, 6.559, 23.078], [1.445, 6.602, 21.12], [10.188, 9.002, 23.133], [3.19, 10.439, 21.608], [1.56, 9.659, 18.543], [6.69, 6.562, 23.077], [6.691, 9.003, 23.135], [8.441, 1.36, 21.125], [1.202, 2.21, 19.159], [1.442, 4.073, 21.316], [2.807, 3.518, 15.954], [3.192, 3.753, 23.133], [3.191, 5.191, 21.603], [8.439, 7.858, 22.704], [4.942, 2.608, 22.707], [3.193, 1.311, 23.077], [8.455, 0.997, 18.676], [1.436, 1.353, 21.128], [5.432, 5.154, 18.246], [7.026, 9.333, 16.015], [6.69, 10.446, 21.61], [3.593, 4.002, 17.825], [0.257, 8.047, 18.919], [6.64, 10.558, 19.547], [8.441, 2.607, 22.711], [8.406, 6.506, 17.473], [1.396, 4.124, 18.246], [6.695, 1.313, 23.085], [1.491, 1.085, 17.598], [3.261, 2.66, 19.29], [1.468, 6.314, 18.774], [3.09, 0.732, 14.061], [6.55, 6.93, 15.024], [9.73, 8.401, 16.158], [6.35, 1.147, 11.795], [8.265, 1.223, 16.622], [3.17, 7.851, 16.661], [5.895, 1.487, 14.973], [7.949, 4.129, 16.745], [6.538, 9.275, 18.062], [0.068, 3.911, 15.762], [7.696, 0.416, 14.8], [0.817, 1.659, 15.349], [4.23, 3.201, 13.923], [4.418, 10.904, 15.697], [4.433, 8.78, 15.144], [2.938, 5.909, 17.111]]}, "run_times": ["melt and quench of 2 cells with the learned potential PET-MAD, 64 runs (160 atoms): 1,977 to 6,755 s each on 4 vCPUs (AMD EPYC, Intel Xeon).", "r²SCAN relaxation, 128 runs (160 atoms): 87 to 1,146 s each on 16 vCPUs (AMD EPYC, Intel Xeon).", "HSE06 single point, 4 runs (160 atoms): 406 to 487 s each on 16 vCPUs (AMD EPYC)."]}